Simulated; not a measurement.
{"formula": "Bi2NiHfO6", "space_group": "P2_1/c", "property": "band gap", "method": {"name": "HSE06, without phonons or spin–orbit coupling, but for the values that name the coupling", "program": "dft", "known_error": "In our tests on 44 magnetic insulators of 3d metals, HSE06 missed the measured gap, mostly an edge of absorption, by 0.7 eV on average, and was usually too wide."}, "notes": ["Whether the gap is direct is judged in the zone of the magnetic cell, which is twice as large as the crystal's primitive cell and folds its bands.", "Excitations within a partly filled d shell can absorb light far below this gap.", "That is with the moments along c, and is only an estimate, since a magnet's band edges may be other states in the two methods.", "The remaining notes are on the crystal's structure and ground state.", "r²SCAN+U can choose the wrong magnetic order, or give one to a crystal that really has none."], "caution": "The crystal's structure or ground state is in some doubt; see the notes after the results.", "structure": {"cell": {"a": 5.515, "b": 5.839, "c": 9.637, "beta": 124.35}, "sites": [["Bi", "4e", 0.2409, 0.0439, 0.7513], ["Ni", "2a", 0, 0, 0], ["Hf", "2d", 0.5, 0, 0.5], ["O", "4e", 0.1344, 0.1881, 0.4481], ["O", "4e", 0.2666, 0.6948, 0.4471], ["O", "4e", 0.3629, 0.0338, 0.2497]], "relaxed_in": "r²SCAN+U (U = 2.4 eV on Ni)", "starting_structure": "a calculated one from the Alexandria database"}, "values": {"band_gap_eV": 3.9, "gap_type": "direct", "least_direct_gap_eV": 3.9, "band_gap_with_spin_orbit_eV": 3.32, "sizes_of_the_largest_moments_within_atomic_spheres_μB": {"Ni": 1.73}}, "ground_state": {"method": "r²SCAN+U", "program": "dft", "energy_above_hull_meV_per_atom": 67, "band_gap_eV": 3.24, "band_gap_with_spin_orbit_eV": 2.66, "magnetic_order": "antiferromagnetic"}, "notes_on_the_results": {"notes": ["The gap with spin–orbit coupling is HSE06's, less the 0.58 eV that the coupling takes from the gap in r²SCAN+U on this structure.", "The remaining notes are on the crystal's structure and ground state.", "The ground state's band edges weren't searched for again with spin–orbit coupling, so its gap with that may be too wide."]}, "run_times": {"this_property": ["HSE06 single point with band energies (40 atoms, 12 k-points, bands at 6 k-points, spin-polarised): 66 s on 32 vCPUs (AMD EPYC)."]}}